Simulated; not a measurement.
{"formula": "CuAlO2", "space_group": "P6_3/mmc", "property": "infrared spectrum", "method": {"name": "r²SCAN, from the harmonic vibrations at Γ and the Born charges", "program": "dft", "known_error": "In our tests of r²SCAN on 200 measured infrared and Raman lines of 41 crystals, half of the frequencies were within 1.6% and nine in ten within 7%, soft ones worst, but no intensity was compared with a measurement."}, "notes": ["By symmetry, the optical modes are A1g + E1g + 2E2g, seen in Raman spectra alone; 2A2u + 2E1u, seen in infrared spectra alone; and 2B1g + 2B2u + 2E2u, seen in neither.", "The lines are at their harmonic, transverse frequencies. Stability away from Γ wasn't calculated. Only some are described one by one, mostly the strongest. Intensities are areas, averaged over directions and for a mole of the formula as it's written. A relative one has the largest as 100, and is null where symmetry forbids the line. Brackets give the direction of the field that is absorbed. Only the main shares of the kinetic energy are given. A line with no motion named may still stretch bonds.", "The remaining notes are on the crystal's structure and ground state.", "r²SCAN puts Cu's and Ag's filled d levels too high, so such a compound's gap is typically 0.8 to 1.5 eV too narrow, and can close."], "structure": {"cell": {"a": 2.845, "c": 11.295}, "sites": [["Cu", "2c", "1/3", "2/3", 0.25], ["Al", "2a", 0, 0, 0], ["O", "4f", "1/3", "2/3", 0.0853]], "relaxed_in": "r²SCAN", "starting_structure": "a measured one from the Crystallography Open Database"}, "values": {"infrared_active_lines": 4, "strongest_line_cm-1": 507, "its_intensity_km_per_mol": 1632, "total_intensity_km_per_mol": 2606, "highest_polar_longitudinal_frequency_cm-1": 881, "lines": [{"frequency_cm-1": 77, "symmetry": "E2u", "relative_intensity": null, "raman_active": false, "kinetic_energy": "O 52%, Al 48%"}, {"frequency_cm-1": 507, "symmetry": "E1u (⊥ c)", "relative_intensity": 100, "raman_active": false, "kinetic_energy": "O 51%, Al 49%", "motion": "stretches Al–O"}, {"frequency_cm-1": 696, "symmetry": "A2u (∥ c)", "relative_intensity": 59, "raman_active": false, "kinetic_energy": "O 62%, Al 35%", "motion": "stretches Al–O and Cu–O"}, {"frequency_cm-1": 862, "symmetry": "B2u", "relative_intensity": null, "raman_active": false, "kinetic_energy": "O 61%, Al 39%", "motion": "stretches Al–O"}], "all_absorbing_lines_cm-1": [158, 465, 507, 696], "their_relative_intensities": [1, 0, 100, 59]}, "ground_state": {"method": "r²SCAN", "program": "dft", "energy_above_hull_meV_per_atom": 0, "magnetic_order": "none"}, "notes_on_the_results": {"notes": ["The Born charges, as means over directions and each element's atoms, are 1.07 for Cu, 3.04 for Al and −2.05 for O."]}, "run_times": {"this_property": ["r²SCAN DFPT Γ-point phonons, permittivity and Born charges with their ground state (8 atoms, 300 k-points, 400-point k-mesh for the field's response in a reduced basis): 40 s on 16 vCPUs (AMD EPYC)."]}}